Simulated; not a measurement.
{"formula": "NiO2", "space_group": "P-3m1", "property": "point defect", "of": {"defect": "interstitial Ni"}, "method": {"name": "r²SCAN+rVV10 supercell at one k-point, searched from several starting structures in PBEsol, corrected for its size, and set against HSE06's band edges", "program": "VASP 6.6.1, with our DFT code for the band edges and the permittivity, and pydefect 0.10.1 for the correction"}, "notes": ["Charges from +4 to −2 were calculated, in a supercell of 72 atoms whose images lie 9.6 Å apart. There, at one mean-value k-point, away from Γ, VASP relaxed 38 defect structures with PBEsol, and then, with r²SCAN+rVV10, the best at each charge that the defect held. A relaxation stops, often at its first step in the second functional, once it is predicted to gain under 4 meV more in the first or 8 meV in the second, and that gain is counted. One that runs out of steps may have up to 50 meV left. The size correction (after Kumagai and Oba) uses a static permittivity of 4.5 to 17.9 by axis.", "By these energies the crystal can't form from O₂ at 1000 K and 1 bar (−1.10 eV for O), so, of the growths that its competing phases allow, the one that needs the least of that gas is taken, whether or not it is the best. These energies put the crystal 8 meV per atom above its competing phases of other formulas, which is within the functional's error, so it is taken as level with them, which narrows the chemical potentials' range or fixes them. From its element at 0 K, whatever else that would form, it costs 2.81 eV less.", "The remaining notes are on the crystal's structure and ground state.", "The gap in r²SCAN+rVV10 is typically 20 to 30% too narrow, by our tests."], "caution": "Some of these results are doubtful; see the notes after them.", "values": {"host_band_gap_eV": 2.48, "stable_charges": null, "transition_levels": [{"charges": "+4/+2", "above_valence_band_eV": null, "below_conduction_band_eV": null}, {"charges": "+2/0", "above_valence_band_eV": null, "below_conduction_band_eV": null}], "formation_energy_with_fermi_level_at_valence_band_top_eV": {"+4": null, "+3": -2.69, "+2": -2.54, "+1": -0.06, "0": null}, "formation_energy_with_fermi_level_in_mid_gap_eV": -0.05, "growth_for_these_energies": {"chemical_potentials_from_elements_at_0_K_eV": {"Ni": -2.81}, "in_equilibrium_with": ["the phases into which the crystal would decompose, in its place", "solid Ni₂O₃ (structure by analogy)"]}, "unpaired_electrons": {"+4": null, "+2": 2}}, "structure": {"cell": {"a": 2.772, "c": 4.335}, "sites": [["Ni", "1a", 0, 0, 0], ["O", "2d", "1/3", "2/3", 0.2168]], "relaxed_in": "r²SCAN+rVV10", "starting_structure": "a guess, made by putting other elements into another crystal's structure, and relaxing or resizing it with learned potentials"}, "ground_state": {"method": "r²SCAN+rVV10", "program": "our DFT code", "energy_above_hull_meV_per_atom": 19, "magnetic_order": "none"}, "notes_on_the_results": {"notes": ["Aligned by the mean electrostatic potential, HSE06's valence-band top lies 0.80 eV below r²SCAN+rVV10's, and its conduction-band bottom 0.49 eV above r²SCAN+rVV10's, whose gap is 1.19 eV with the supercell's settings. Unless it is said below, a deep level stays put while those edges move, so its depth changes by that edge's shift.", "The level (+2/0) isn't given: a further electron may well be held like the one before it, but this method can't show how deeply. It isn't known whether the defect can turn negative.", "At a charge of +4, it has 6 O at 1.83 to 2.17 Å, and one Ni atom has moved 1.9 Å away from it. At a charge of +2, with two unpaired electrons and 70% of the atoms' spin on one Ni, it has 6 O at 2.01 Å and 2 Ni at 2.43 Å. At a charge of +1, with three unpaired electrons and 45% of the atoms' spin on one Ni, it has 6 O at 2.00 Å and 2 Ni at 2.43 Å.", "The following capture's numbers are only for information, and aren't settled, since the energy of one of its two charges isn't. At a charge of +4 the defect can capture an electron from the conduction-band bottom, which frees 1.99 eV. The atoms then move, by 0.6 amu^½ Å in mass-weighted distance, and give 0.02 eV to phonons, so the emission peaks at 1.97 eV. By the forces that set off that motion, the phonons' mean energy is 64 meV, and so the Huang–Rhys factor is 0.3. That makes the band 0.08 eV wide at half its height in the cold, and 0.09 eV at 300 K. The two states' parabolas cross 54.1 eV up, which is the classical barrier to capture without light. Any error in HSE06's gap passes into these energies. This capture is at the level (+4/+3), 0.50 eV above the valence-band top and 1.99 eV below the conduction-band bottom. That isn't among the levels above, since the state at a charge of +3 misses being stable by 0.17 eV where it comes nearest. In that state, with one unpaired electron and 56% of the atoms' spin on two Ni, it has 6 O at 1.85 to 2.17 Å, and one Ni atom has moved 1.9 Å away from it.", "At a charge of +4 and +2 at least one starting structure didn't settle, or rearranged the whole cell, and is left out. Where Ni has a partly filled d or f shell, its levels are less sure, since r²SCAN misplaces such a shell. At a charge of +4 a state with two unpaired electrons lay lowest in PBEsol, but had some of its charge in a band. So the one that was kept, with no unpaired electrons, may be an excited state, and that charge more stable than it seems.", "These further numbers aren't settled. A state at a charge of −1 isn't counted, since a carrier is too loosely held for this method to be trusted on its energy. If it is counted, then by r²SCAN+rVV10's own states, at +4, +3, +2, +1, 0, −1 and −2, (+2/−1) lies 0.13 eV below the conduction-band bottom, and (+1/0) lies 0.10 eV inside the conduction band. A carrier in a wide orbital is counted from its band edge there, and moves with it from r²SCAN to HSE06. The energy of so spread an electron depends on the cell. At its one k-point, the perfect crystal's lowest empty level lies 0.22 eV above the conduction-band bottom.", "A separate search, for the crystal's doping limits, found this defect lower, with a formation energy at the valence-band top of −3.38 eV at a charge of +4. So which charges are stable isn't settled, nor is any level or energy that this undercuts.", "These numbers aren't settled, and are only for information. The charges that came out stable are +4, +2 and 0. With the Fermi level at the valence-band top, the formation energy came out at −3.18 eV at a charge of +4 and 2.34 eV or less at 0. A bound isn't a run's energy, but that of the next charge with a weakly bound carrier added. Counted from the valence-band top, the runs put the level (+4/+2) at 0.32 eV.", "With the Fermi level less than 1.27 eV above the valence-band top its energy is below zero, so it would form until it had pushed the Fermi level back.", "The size correction reaches 1.7 eV, so the energy at a charge of +4 is less sure. Only the nearest neighbours are listed, so longer bonds may be left out. The host's Ni may turn high-spin beside a defect, which wasn't sought, so lower states may have been missed. In such a compound of Ni, HSE06's gap may be too wide as well as too narrow, and the levels' depths err with it. The edges' error also passes into the formation energies of charged states, and of those with a shallow or localised carrier.", "The remaining notes are on the crystal's structure and ground state.", "The crystal's relaxation began in space group C2/m with 3 atoms in the primitive cell, and ended within 0.03 Å of the higher symmetry of space group P-3m1."], "on_the_method": {"known_error": "This sort of defect wasn't checked systematically, but donors' levels deeper than 0.1 eV were 0.4 eV from measured ones on average, and anion vacancies' 0.6 eV; formation energies were 0.5 eV off for Schottky and Frenkel pairs, nearly all in halides, and a like calculation of neutral oxygen vacancies was 0.8 eV off."}}, "run_times": {"this_property": ["Our DFT code, r²SCAN single point, 2 runs (3 atoms): 4 s (288 k-points) and 8 s (1,296 k-points) on 4 vCPUs (AMD EPYC).", "Our DFT code, r²SCAN single point with band energies, 4 runs (3 atoms): from 4 s (288 k-points, bands at 54 k-points) to 8 s (288 k-points, bands at 518 k-points) on 4 vCPUs (AMD EPYC), summing to 23 s.", "Our DFT code, HSE06 single point with band energies (3 atoms, 600 k-points, bands at 7 k-points): 34 s on 16 vCPUs (AMD EPYC).", "Our DFT code, r²SCAN DFPT Γ-point phonons, permittivity and Born charges with their ground state (3 atoms, 726 k-points, 864-point k-mesh for the field's response in a reduced basis, 2,048-point k-mesh for the sum of the electric susceptibility): 57 s on 16 vCPUs (AMD EPYC).", "pydefect, finite-size charge corrections, 42 runs: 2 to 3 s each on 4 vCPUs (AMD EPYC), summing to 99 s.", "Its runs, timed or not, include those on the perfect crystal, and any on an element, but not those behind its hull of competing phases."]}}